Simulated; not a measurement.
{"formula": "NaLiPd2F6", "space_group": "R3", "property": "magnetic ground state among collinear orders", "method": {"name": "r²SCAN", "program": "dft", "known_error": "On insulators without a U in our tests, it told rightly whether a magnet has a net moment or is an antiferromagnet in 124 of 135, missed measured ordered moments by 0.4 μB on average, and gave an order to 9 of 22 that really have none. Its competing phases and elements may have used any of our builds. Put on one zero, their energies agreed within 0.13 meV per atom in nine of ten, but about one magnetic run in fifty ended in another state."}, "notes": ["The moments are spins alone, and a site's is that within a sphere whose radius is about 0.4 of its atom's shortest bond.", "A label such as Pd1 counts that element's sites, in the structure's order."], "caution": "Some of these results are doubtful; see the notes after them.", "structure": {"cell": {"a": 5.434, "c": 14.89}, "sites": [["Na", "3a", 0, 0, 0], ["Li", "3a", 0, 0, 0.4985], ["Pd", "3a", 0, 0, 0.297], ["Pd", "3a", 0, 0, 0.8004], ["F", "9b", 0.0148, 0.3416, 0.5543], ["F", "9b", 0.0291, 0.6477, 0.0607]], "relaxed_in": "r²SCAN", "starting_structure": "a calculated one from the Alexandria database"}, "values": {"magnetic_order": "ferrimagnetic", "kind_of_order_is_decided_in_this_method": true, "net_moment_μB_per_formula_unit": 0.0, "site_moments_μB": {"Pd1": 1.33, "Pd2": -1.32}, "list_of_orders": [{"order": "the ground state's order (spins opposed in all of the Pd1–Pd2 pairs at 3.96 Å and all at 4.02 Å)", "energy_meV_per_magnetic_atom": -89}, {"order": "spins opposed in none of the Pd1–Pd2 pairs at 3.96 Å and all at 4.02 Å", "energy_meV_per_magnetic_atom": -62}, {"order": "spins opposed in 2/3 of the Pd1–Pd2 pairs at 3.96 Å and 2/3 at 4.02 Å", "energy_meV_per_magnetic_atom": -60}, {"order": "spins opposed in 1/3 of the Pd1–Pd2 pairs at 3.96 Å and 2/3 at 4.02 Å", "energy_meV_per_magnetic_atom": -51}, {"order": "parallel spins", "energy_meV_per_magnetic_atom": 0}]}, "ground_state": {"method": "r²SCAN", "program": "dft", "energy_above_hull_meV_per_atom": 31}, "notes_on_the_results": {"notes": ["By their coarse meshes of k-points, the list's energies can be several meV off.", "Its opposed Pd moments are equal, as in an antiferromagnet, and it counts as ferrimagnetic only because no symmetry relates their sites. Spins are opposed in all of the Pd1–Pd2 pairs at 3.97 Å and in all at 4.03 Å.", "This is the lowest state found from nine collinear starts. The list's distances and energies, per Pd, are from rougher runs with fewer k-points, on the structure relaxed from parallel spins. With the two compared states relaxed and with the full k-points, this state lies 107 meV per Pd below parallel spins. The list leaves out further states, from −40 up.", "Without a U, the gap in r²SCAN of a compound with moments on an open d shell can be several times too narrow."]}}